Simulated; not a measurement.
{"title": "N₂(g) → N₂*, at an atom of a step's edge and a top atom bonded to it (bare Si and bare C) on otherwise H-covered 4H-SiC(000-1) with bilayer steps", "sort": "addition to dangling bonds", "process": "epitaxy on 4H-SiC from the vapour, or its doping, pretreatment or contamination", "equation": "N₂(g) → N₂*", "surface": "H-covered 4H-SiC(000-1) with bilayer steps: the face that ends in C, with a strip of the top bilayer, four zigzag chains wide, that runs along ⟨11-20⟩ and repeats every eight. The slab is two atomic layers thinner between the strips. The site is at the edge that ends in atoms with one dangling bond each. At the other edge, a top atom of Si is bonded to the lower terrace, and one of C bears two H. The terraces are far narrower than an off-axis wafer's, and only one of the polytype's two sorts of bilayer is on top. Each dangling bond bears H, except at the reacting site. The site is an atom of a step's edge and a top atom bonded to it (Si and C), which are bare. What it costs to uncover a site isn't counted. In the equation, * marks a group on the surface.", "molecules": ["nitrogen"], "series": [{"series": "addition to dangling bonds, as the site changes (reaction: N₂(g) → N₂*; crystal: 4H-SiC; face: (000-1) with bilayer steps; cover of the other sites: H)", "what_changes": "the site", "here": "at an atom of a step's edge and a top atom bonded to it (bare Si and bare C)"}, {"series": "addition to dangling bonds, as the reaction changes (crystal: 4H-SiC; face: (000-1) with bilayer steps; cover of the other sites: H; at an atom of a step's edge and a top atom bonded to it (bare Si and bare C))", "what_changes": "the reaction", "here": "N₂(g) → N₂*"}, {"series": "addition to dangling bonds, as the face changes (reaction: N₂(g) → N₂*; crystal: 4H-SiC; cover of the other sites: H; site: an atom of a step's edge and a top atom bonded to it)", "what_changes": "the face", "here": "(000-1) with bilayer steps, at an atom of a step's edge and a top atom bonded to it (bare Si and bare C)"}], "method": {"slab": "The slab has 6 atomic layers, and was built at the bulk's r²SCAN+rVV10 lattice constants. Its lowest two layers are held, as is the underside's ending of H. The top's reconstruction and cover were chosen, and weren't tested against others. For this record DFT relaxed all but the 96 held atoms of the slab's 230 (Si₈₀C₈₀H₇₀), in a periodic cell of 12.30 by 21.30 Å at 90° (2.62 nm²) that is 22.5 Å high.", "dft": "Plane-wave PAW DFT in our DFT code, with a cutoff of 510 eV (around which the plane waves fade out), the single k-point (0.25, 0.25), Gaussian smearing of 0.02 eV and a dipole correction. Each gas is one molecule in a box, at the same cutoff. Structures were converged on r²SCAN+rVV10's own forces, to 0.03 eV/Å unless a doubt says otherwise, by our optimiser, in which a learned potential only chooses the next point. Each energy is then a single point with a search for lower electronic states, magnetic ones included. The values in HSE06-D3(BJ), rev-vdW-DF2, RPBE and ωB97M-V are such single points on r²SCAN+rVV10's structures, and not those methods' own minima or saddles. RPBE has no dispersion term, so can put a state that dispersion binds, as it does a large adsorbed molecule, far too high.", "search": "Paths were searched with the potential PET-MAD (PET-MAD-S 1.6, learned from r²SCAN without spin), with D3(BJ) added. From 1 choice of reacting atoms it relaxed 95 poses with the bonds half made, tried to climb from 1 of them to saddles, and drove the bonds from 10 other starts, and found 11 paths, repeats included. One of the lowest paths was then tried in DFT. Each saddle has a negative curvature in DFT, and was followed down on both sides. A lower path, or another reaction altogether, may exist. Any barrier between the gas and the path's start wasn't searched for in DFT.", "zero_point_terms": "They are harmonic, from the vibrations of 12 atoms at and around the reacting bonds, with all the others held. Each is for r²SCAN+rVV10's own states, and needn't suit a method whose value is between others.", "warnings": "The optimiser's points go through the program's interface for dynamics, which can warn of a trajectory's energy whenever the search jumps to an unrelated structure. A real change of electronic state at a given structure shows against its single point, and is then listed as a doubt."}, "known_errors": ["This sort of step missed our check against measurements. Against the measured activation energy of acetylene's sticking on Si(001), with zero-point terms added and the lowest of our mechanisms, r²SCAN+rVV10 was 0.50 eV too low (311% of its size). On the same structures the error was 0.48 eV (302%) in HSE06-D3(BJ), 0.41 eV (255%) in rev-vdW-DF2, 0.01 eV (6%) in RPBE. An apparent activation energy of sticking is only a rough measure of the saddle's energy from the gas.", "In 94 random steps of this kind, a second search with two to four times the tries found a path more than 0.1 eV lower, or one with no barrier, in 6, where barriers averaged 1.0 eV. Six slower ones hadn't ended, and neither search can find a mechanism that wasn't among its routes.", "On our structures, mostly of non-metals, VASP's single points repeated 133 of r²SCAN+rVV10's barriers to 0.008 eV on average (1% of their mean size), and 159 reaction energies to 0.012 eV (1%). A finer k-mesh moved such values by under 0.01 eV on average (under 1%), and by 0.17 eV at most.", "Energies are electronic ones, extrapolated to no smearing, with no zero-point, thermal or entropy terms and no spin–orbit coupling. They hold for this slab and coverage, and the slab's size wasn't varied for this case."], "reacting_bonds": {"site_and_mechanism": "one N atom bonds to each site", "bonds_to_form": ["N231–Si19", "N232–C2"]}, "outcome": "One saddle was found on the path.", "values": [{"quantity": "barrier", "definition": "The energy of the saddle less that of the path's start.", "eV": {"r²SCAN+rVV10": 1.13, "HSE06-D3(BJ)": 1.25, "rev-vdW-DF2": 1.05, "RPBE": 1.29, "ωB97M-V": 1.53}, "agreement": "The slab's 4 methods with dispersion span 0.48 eV, or 42% of r²SCAN+rVV10's value.", "zero_point_term_to_add_eV": {"r²SCAN+rVV10": 0.04}}, {"quantity": "saddle's energy from the gas", "definition": "The energy of the saddle less that of the reactants apart. It's negative where the saddle lies below the gas's level.", "eV": {"r²SCAN+rVV10": 0.96, "HSE06-D3(BJ)": 1.04, "rev-vdW-DF2": 0.9, "RPBE": 1.4, "ωB97M-V": 1.32}, "agreement": "The slab's 4 methods with dispersion agree on the sign, and span 0.42 eV, or 44% of r²SCAN+rVV10's value. RPBE, without dispersion, has the same sign as r²SCAN+rVV10.", "zero_point_term_to_add_eV": {"r²SCAN+rVV10": 0.06}}, {"quantity": "reverse barrier", "definition": "The energy of the saddle less that of the path's end.", "eV": {"r²SCAN+rVV10": 0.11, "HSE06-D3(BJ)": 0.21, "rev-vdW-DF2": 0.13, "RPBE": 0.1, "ωB97M-V": 0.23}, "agreement": "The slab's 4 methods with dispersion span 0.12 eV, or 109% of r²SCAN+rVV10's value.", "zero_point_term_to_add_eV": {"r²SCAN+rVV10": -0.03}}, {"quantity": "largest rise", "definition": "Each method's own largest rise from one state to a later one, between the reactants and the products, among the states that it calculated. In r²SCAN+rVV10 it's from the path's start to the saddle.", "eV": {"r²SCAN+rVV10": 1.13, "HSE06-D3(BJ)": 1.25, "rev-vdW-DF2": 1.05, "RPBE": 1.4, "ωB97M-V": 1.53}, "agreement": "The slab's 4 methods with dispersion span 0.48 eV, or 42% of r²SCAN+rVV10's value.", "zero_point_term_to_add_eV": {"r²SCAN+rVV10": 0.04}}, {"quantity": "adsorption energy", "definition": "The energy of the path's start less that of the reactants apart. It's negative where the gas binds, before it reacts. Only places near the reacting sites were searched.", "eV": {"r²SCAN+rVV10": -0.17, "HSE06-D3(BJ)": -0.21, "rev-vdW-DF2": -0.15, "RPBE": 0.11, "ωB97M-V": -0.21}, "agreement": "The slab's 4 methods with dispersion agree on the sign, and span 0.06 eV, or 35% of r²SCAN+rVV10's value. RPBE, without dispersion, has the opposite sign to r²SCAN+rVV10.", "zero_point_term_to_add_eV": {"r²SCAN+rVV10": 0.02}}, {"quantity": "reaction energy", "definition": "The energy of the path's end less that of the reactants apart. It's negative where the step releases energy. The product is the minimum in which this path ends, and may not be the lowest.", "eV": {"r²SCAN+rVV10": 0.85, "HSE06-D3(BJ)": 0.83, "rev-vdW-DF2": 0.77, "RPBE": 1.3, "ωB97M-V": 1.08}, "agreement": "The slab's 4 methods with dispersion agree on the sign, and span 0.31 eV, or 36% of r²SCAN+rVV10's value. RPBE, without dispersion, has the same sign as r²SCAN+rVV10.", "zero_point_term_to_add_eV": {"r²SCAN+rVV10": 0.09}}], "rate_constants": {"about": "log₁₀ of rates in s⁻¹ over one saddle at one site, by harmonic transition-state theory. Each takes its method's energies, and r²SCAN+rVV10's quantum vibrations of the atoms that the zero-point terms cover, with those under 50 cm⁻¹ raised to that. The spread is that of the methods with dispersion. It isn't the whole error, since tunnelling, other paths, anharmonic motion and the other atoms' entropy are left out. None is given where a barrier is too low for the theory, or from a molecule that the method binds by under 3kT. They haven't been checked against measurements, and aren't rates of growth or etching.", "tables": [{"of": "From the gas over the saddle. It's for a free site and an ideal gas at 1 Torr, and holds while adsorbed molecules mostly desorb again. None is given where they would mostly fill the site.", "rates": [{"celsius": 1100, "log10_per_second": {"r²SCAN+rVV10": -1.9, "HSE06-D3(BJ)": -2.2, "rev-vdW-DF2": -1.7, "RPBE": -3.5, "ωB97M-V": -3.2}, "spread_in_decades": 1.5}, {"celsius": 1350, "log10_per_second": {"r²SCAN+rVV10": -1.2, "HSE06-D3(BJ)": -1.5, "rev-vdW-DF2": -1.0, "RPBE": -2.6, "ωB97M-V": -2.3}, "spread_in_decades": 1.3}, {"celsius": 1600, "log10_per_second": {"r²SCAN+rVV10": -0.7, "HSE06-D3(BJ)": -1.0, "rev-vdW-DF2": -0.6, "RPBE": -1.9, "ωB97M-V": -1.7}, "spread_in_decades": 1.1}]}, {"of": "Backwards from the path's end over the saddle.", "rates": [{"celsius": 1100, "log10_per_second": {"r²SCAN+rVV10": null, "HSE06-D3(BJ)": 12.3, "rev-vdW-DF2": null, "RPBE": null, "ωB97M-V": 12.2}}, {"celsius": 1350, "log10_per_second": {"r²SCAN+rVV10": null, "HSE06-D3(BJ)": 12.4, "rev-vdW-DF2": null, "RPBE": null, "ωB97M-V": 12.3}}, {"celsius": 1600, "log10_per_second": {"r²SCAN+rVV10": null, "HSE06-D3(BJ)": 12.5, "rev-vdW-DF2": null, "RPBE": null, "ωB97M-V": 12.4}}]}]}, "states": {"about": "All of these are r²SCAN+rVV10's, unless a key names another method. An atom's number is its place in the cell, and a bonded neighbour is any atom within about 1.3 times the sum of the covalent radii, which at a saddle can be a mere contact. Energies count from the surface before the step, with any arriving gas far away. An imaginary wavenumber is from DFT's curvature along a direction that the optimiser's model gave, so its size is a lower limit. Stiff vibrations are the harmonic ones above 1300 cm⁻¹, of the atoms around the reacting bonds alone. A slab's gap and edges are those of the whole thin slab at its k-points, surface states and underside included, so they aren't the material's own. Those points omit Γ, so they can overstate even the slab's gap, and serve only to compare states. Where a molecule has no bound empty level, its LUMO is a state of its box. The dipole is the whole cell's, and is positive where its positive end is on top.", "in_order": [{"state": "the surface before the step", "is": "a minimum", "stiff_vibrations_per_cm": [2123, 3046], "bonded_neighbours_Å": {"C2": "Si19 1.74, Si18 1.82, Si22 1.85", "Si19": "C2 1.74, C3 1.83, C47 1.83"}, "bader_charges_e": {"C2": -2.78, "Si19": 2.72}, "gap_eV": {"r²SCAN+rVV10": 2.13, "HSE06-D3(BJ)": 2.8}, "band_edges_from_the_vacuum_eV": {"r²SCAN+rVV10": {"highest_filled": -4.41, "lowest_empty": -2.27}, "HSE06-D3(BJ)": {"highest_filled": -4.8, "lowest_empty": -2.0}}, "dipole_e_Å": 2.28}, {"state": "the arriving gas", "is": "a molecule of N₂", "stiff_vibrations_per_cm": [2432], "bonded_neighbours_Å": {"N231": "N232 1.09", "N232": "N231 1.09"}, "bader_charges_e": {"N231": 0.0, "N232": 0.0}, "homo_lumo_gap_eV": {"r²SCAN+rVV10": 9.16, "HSE06-D3(BJ)": 10.84}}, {"state": "the path's start", "is": "a minimum", "energy_eV": -0.17, "lengths_Å": {"N231–Si19": 2.84, "N232–C2": 4.17}, "stiff_vibrations_per_cm": [2108, 2414, 3043], "bonded_neighbours_Å": {"C2": "Si19 1.74, Si18 1.82, Si22 1.85", "Si19": "C2 1.74, C3 1.83, C47 1.83", "N231": "N232 1.09", "N232": "N231 1.09"}, "bader_charges_e": {"C2": -2.79, "Si19": 2.76, "N231": -0.06, "N232": 0.04, "sum over the atoms from the gas": -0.02}, "gap_eV": {"r²SCAN+rVV10": 2.23, "HSE06-D3(BJ)": 2.99}, "dipole_e_Å": 2.32}, {"state": "the saddle", "is": "a saddle", "energy_eV": 0.96, "lengths_Å": {"N231–Si19": 1.88, "N232–C2": 1.86}, "imaginary_wavenumber_per_cm": 202, "stiff_vibrations_per_cm": [1618, 2151, 3035], "bonded_neighbours_Å": {"C2": "Si19 1.83, Si18 1.85, Si22 1.87, N232 1.86", "Si19": "C2 1.83, C47 1.85, C3 1.85, N231 1.88, N232 2.29", "N231": "N232 1.20, Si19 1.88", "N232": "N231 1.20, C2 1.86, Si19 2.29"}, "bader_charges_e": {"C2": -2.23, "Si19": 2.9, "N231": -0.64, "N232": -0.12, "sum over the atoms from the gas": -0.77}, "gap_eV": {"r²SCAN+rVV10": 2.57, "HSE06-D3(BJ)": 3.63}, "dipole_e_Å": 2.13}, {"state": "the path's end", "is": "a minimum", "energy_eV": 0.85, "lengths_Å": {"N231–Si19": 1.9, "N232–C2": 1.53}, "stiff_vibrations_per_cm": [1460, 2164, 3038], "bonded_neighbours_Å": {"C2": "N232 1.53, Si19 1.86, Si18 1.87, Si22 1.88", "Si19": "C2 1.86, C3 1.86, C47 1.87, N231 1.90, N232 2.27", "N231": "N232 1.25, Si19 1.90", "N232": "N231 1.25, C2 1.53, Si19 2.27"}, "bader_charges_e": {"C2": -1.91, "Si19": 2.78, "N231": -0.69, "N232": -0.31, "sum over the atoms from the gas": -1.0}, "gap_eV": {"r²SCAN+rVV10": 2.56, "HSE06-D3(BJ)": 3.66}, "dipole_e_Å": 1.99, "other_bonds_since_the_reactants": "Si19–N232 formed"}]}, "structures": {"about": "Positions in Å of the reacting groups and the atoms that hold them, with the vacuum along +z. The slab is periodic in its plane, so two bonded atoms may be printed a cell apart. The minima and saddles are r²SCAN+rVV10's.", "the path's start": "C2 4.60 9.73 13.15; C3 7.69 9.73 13.12; Si18 3.11 8.89 12.53; Si19 6.09 9.19 12.43; Si22 4.61 11.48 12.57; C47 6.16 8.87 10.63; N231 6.13 6.71 13.83; N232 5.96 6.12 14.73", "the saddle": "C2 4.59 9.73 13.09; C3 7.69 9.75 13.10; Si18 3.06 8.88 12.50; Si19 6.13 8.97 12.46; Si22 4.59 11.53 12.59; C47 6.17 8.85 10.62; N231 5.84 7.80 13.91; N232 5.08 8.57 14.45", "the path's end": "C2 4.59 9.74 13.10; C3 7.69 9.76 13.09; Si18 3.05 8.88 12.48; Si19 6.14 8.93 12.48; Si22 4.59 11.55 12.59; C47 6.17 8.85 10.62; N231 5.73 8.09 14.14; N232 4.94 9.02 14.40"}, "run_times": ["relaxations with the learned potential PET-MAD and D3(BJ) (230 atoms): 66 s on 8 vCPUs (AMD EPYC).", "search for the step's paths with the learned potential PET-MAD and D3(BJ) (232 atoms): 1,166 s on 16 vCPUs (Intel Xeon).", "r²SCAN+rVV10 relaxation in our DFT code, with the learned potential PET-MAD choosing the steps, 3 runs (230 to 232 atoms): 109 to 372 s each on 16 vCPUs (AMD EPYC).", "r²SCAN+rVV10 single point in our DFT code, with a search for lower electronic states, 6 runs (230 to 232 atoms): 119 to 202 s each on 16 vCPUs (AMD EPYC).", "r²SCAN+rVV10 relaxation of a molecule in our DFT code, with the learned potential PET-MAD choosing the steps (2 atoms): 23 s on 8 vCPUs (AMD EPYC).", "r²SCAN+rVV10 single point of a molecule in our DFT code, with a search for lower electronic states (2 atoms): 21 s on 8 vCPUs (AMD EPYC).", "r²SCAN+rVV10 search for saddles and their ends in our DFT code, with the learned potential PET-MAD choosing the steps (232 atoms): 1,159 s on 16 vCPUs (Intel Xeon).", "rev-vdW-DF2 single point of a molecule in our DFT code, with a search for lower electronic states (2 atoms): 19 s on 8 vCPUs (AMD EPYC).", "RPBE single point of a molecule in our DFT code, with a search for lower electronic states (2 atoms): 11 s on 8 vCPUs (AMD EPYC).", "HSE06-D3(BJ) single point of a molecule in our DFT code, with a search for lower electronic states (2 atoms): 18 s on 8 vCPUs (AMD EPYC).", "ωB97M-V single point of a molecule in our DFT code, with a search for lower electronic states (2 atoms): 45 s on 8 vCPUs (AMD EPYC).", "rev-vdW-DF2 single point in our DFT code, with a search for lower electronic states (230 atoms): 118 s on 16 vCPUs (AMD EPYC).", "RPBE single point in our DFT code, with a search for lower electronic states (230 atoms): 88 s on 16 vCPUs (AMD EPYC).", "HSE06-D3(BJ) single point in our DFT code, with a search for lower electronic states (230 atoms): 22 s on one H200.", "ωB97M-V single point in our DFT code, with a search for lower electronic states (230 atoms): 77 s on one H200.", "rev-vdW-DF2 single points on 3 structures in our DFT code, with a search for lower electronic states (232 atoms): 270 s on 16 vCPUs (AMD EPYC).", "RPBE single points on 3 structures in our DFT code, with a search for lower electronic states (232 atoms): 256 s on 16 vCPUs (AMD EPYC).", "HSE06-D3(BJ) single points on 3 structures in our DFT code, with a search for lower electronic states (232 atoms): 75 s on one H200.", "ωB97M-V single points on 3 structures in our DFT code, with a search for lower electronic states (232 atoms): 237 s on one H200.", "r²SCAN+rVV10 force constants by finite differences in our DFT code, 4 runs (230 to 232 atoms): 762 to 1,555 s each on 16 vCPUs (AMD EPYC).", "r²SCAN+rVV10 force constants by finite differences in our DFT code (2 atoms): 45 s on 8 vCPUs (AMD EPYC)."]}